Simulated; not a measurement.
{"step": "Ir(CO)3* + AlH3Cl* → IrH(CO)3* + AlH2Cl*", "face": "Ir(111)", "about": "Part of a network of reactions for the thermal atomic layer deposition of Ir on itself. The slab was cut from the crystal at rev-vdW-DF2's lattice (a = 3.859 Å), and is 11.1 Å thick, with its lowest 67% of atoms held. In rev-vdW-DF2's tests of this slab with Cl, CO and an adatom, a finer k-mesh than the energies' moved an energy of adsorption by up to 0.02 eV (1.0%), a wider cell (where the site was the same) by 0.05 eV (2.3%), and more held layers by 0.06 eV (2.9%), where the percentages are of those energies' mean size.", "method": "Plane-wave PAW DFT in our DFT code. rev-vdW-DF2 made the structures and vibrations, from starts that learned potentials proposed, and r²SCAN+rVV10, optB88-vdW and RPBE are single points on those structures. optB88-vdW is close kin to rev-vdW-DF2, so their agreement shows little, and RPBE has no dispersion, so it binds large fragments too weakly. A star marks what is adsorbed. Each fragment is alone in its cell on a clean face, where a film that grows is crowded and rough. Energies are electronic, with no zero-point energy unless they say so. The slab is Ir96, with its lowest 64 atoms held, in a cell of 1.03 nm² by 30 Å, with a dipole correction. Its k-mesh is 2×2 shifted for structures and 3×3 shifted for energies, which are extrapolated from a Gaussian smearing of 0.2 eV. Each energy had a search for lower electronic states. rev-vdW-DF2's also tested for a magnet, and the other methods have spin only where it found one. Wavenumbers are with the slab held still, so by the reduced mass the stretch of a bond to one of its atoms is too low, by up to about half where that atom is much the lighter. Reactants and products are each at their lowest found, and apart, from runs that aren't among those timed here. Atoms count as bonded within 1.22 times the sum of their covalent radii plus 0.1 Å, and hollows of different stacking aren't told apart.", "search": "The learned potential PET-MAD began 18 scans and 40 guesses with the bonds half made, and refined the lowest, which it also tried at 24 other places. Another learned potential climbed from 32 copies of the lowest tops. DFT tried 2 of the lowest paths, and a lower one may exist. Moves between sites and conformers are taken to be faster than the step. One calculator jumped between all these structures, which is the likely cause of any warning on its trajectory's energy.", "known_errors": ["Against 15 barriers of small molecules on Ru, Rh, Ir and NiAl, derived from measurements (three are those of functionals that match molecular beams, one of them RPBE), the mean absolute error was 0.41 eV (46% of the mean size) in rev-vdW-DF2, 0.50 (55%) in r²SCAN+rVV10, 0.35 (39%) in optB88-vdW and 0.16 (18%) in RPBE. On average rev-vdW-DF2 put the 7 from the gas 0.56 eV (77%) too low, the 5 splittings on the surface 0.29 eV (31%) too low and the 3 recombinations 0.28 eV (22%) too high. In rev-vdW-DF2, 29 differences between them of over 0.2 eV (0.87 on average) were 58% off, and 86% had the right sign. So rev-vdW-DF2 missed our pass mark (0.2 eV and 25%, with differences under 50% off and 85% right in sign). RPBE met it. Trends between faces are barely tested. No measured case had a halogen, a precursor or a large ligand, or was on Mo or a silicide.", "In all 26 whole reactions that were checked against tabulated enthalpies (of metal halides, carbonyls and RuO₄), all four methods put the way from the gaseous precursor to the film too far uphill, by a mean 1.6 to 1.9 eV a molecule (47% to 57% of the mean size). Their spread doesn't show this error, and how it's shared among the steps is unknown.", "A random 162 steps were searched again on PET-MAD alone, about three times as hard and from another seed. In rev-vdW-DF2 its top was over 0.1 eV lower (about 14% of a typical barrier) in 24, and that much higher in 11. Only 10 of the lower ones were converged saddles that lead to the products, and those were at most 0.5 eV lower.", "As a test of the program alone, VASP made r²SCAN+rVV10 single points on the same structures for 1099 steps of smaller fragments without spin. Its barriers differed from our DFT code's by a mean 0.004 eV (0.6% of their mean size), and by at most 0.03."], "outcome": "The top is a saddle that was converged on DFT's forces, with a negative curvature along its mode. DFT relaxations from its two sides gave the structures before and after it. Those could stop at 0.05 eV/Å, so either may be a shelf and no true minimum. The Al–H distance is already 2.14 Å in the minimum before this saddle, which is past what counts as a bond. ", "top_above_the_reactants_eV": {"rev-vdW-DF2": 0.36, "r²SCAN+rVV10": 0.43, "optB88-vdW": 0.37, "RPBE": 0.45, "range": "0.09 eV, 22% of their mean size (0.07 eV without RPBE)"}, "reaction_energy_eV": {"rev-vdW-DF2": 0.18, "r²SCAN+rVV10": 0.21, "optB88-vdW": 0.18, "RPBE": 0.17, "range": "0.04 eV, 22% of their mean size (0.03 eV without RPBE)", "signs": "agree"}, "rates": {"about": "By transition-state theory, at kT/h over the highest in free energy of the top and the two sides, with no tunnelling, diffusion or count of equivalent paths. Where two fragments meet, a constant is per site, and is to be multiplied by both coverages. The adsorbate's atoms vibrate harmonically on a rigid slab, with imaginary modes and those under 50 cm⁻¹ raised to that, which understates the entropy of what is loosely bound.", "°C": [200, 300, 400], "forward": {"rev-vdW-DF2_zero_point_change_to_the_top_eV": -0.06, "rev-vdW-DF2_prefactor_over_the_top_at_300_°C_per_s": "8.5e+12", "log10_rate_constant_per_s": {"rev-vdW-DF2": [9.7, 10.3, 10.7], "r²SCAN+rVV10": [8.9, 9.7, 10.2], "optB88-vdW": [9.6, 10.2, 10.6], "RPBE": [8.8, 9.5, 10.1], "range": [0.9, 0.8, 0.6], "range_without_RPBE": [0.8, 0.6, 0.5]}}, "backward": {"rev-vdW-DF2_zero_point_change_to_the_top_eV": -0.07, "rev-vdW-DF2_prefactor_over_the_top_at_300_°C_per_s": "1.0e+13", "log10_rate_constant_per_s": {"rev-vdW-DF2": [11.7, 11.9, 12.2], "r²SCAN+rVV10": [11.3, 11.7, 11.9], "optB88-vdW": [11.6, 11.9, 12.1], "RPBE": [10.7, 11.2, 11.5], "range": [1.0, 0.7, 0.7], "range_without_RPBE": [0.4, 0.2, 0.3]}}}, "in_rev-vdW-DF2": {"apart": {"Ir(CO)3*": "Ir to 3 Ir; C to 1 Ir", "AlH3Cl*": "Al to 3 Ir; H to 1 Ir (×3)", "AlH2Cl*": "Al to 3 Ir; H to 1 Ir (×2)", "IrH(CO)3*": "Ir to 3 Ir; C to 1 Ir; H to 1 Ir"}, "along_the_path": {"before": {"eV_against_the_top_on_the_structures_mesh": -0.31, "parting_Al8–H10_Å": 2.14, "forming_Ir1–H10_Å": 2.04, "bonded": "Ir to 3 Ir; C to 1 Ir; Al to 3 Ir; H to 1 Ir (×3)"}, "top": {"eV_against_the_top_on_the_structures_mesh": 0.0, "parting_Al8–H10_Å": 3.12, "forming_Ir1–H10_Å": 2.0, "bonded": "Ir to 3 Ir; C to 1 Ir; Al to 3 Ir; H to 1 Ir (×3)"}, "after": {"eV_against_the_top_on_the_structures_mesh": -0.21, "parting_Al8–H10_Å": 4.17, "forming_Ir1–H10_Å": 1.86, "bonded": "Ir to 3 Ir; C to 1 Ir; Al to 3 Ir; H to 1 Ir (×3)"}}, "at_the_top": {"bonds_to_the_slab_Å": {"Ir1–Ir(s)": [2.63, 2.7, 2.94], "C2–Ir(s)": [1.97], "Al8–Ir(s)": [2.45, 2.49, 2.51], "H10–Ir(s)": [1.71], "H11–Ir(s)": [1.63], "H12–Ir(s)": [1.63]}, "own_bonds_Å": {"Ir1–C2": 2.15, "C2–O3": 1.18, "Ir1–C4": 1.9, "C4–O5": 1.15, "Ir1–C6": 1.88, "C6–O7": 1.15, "Al8–Cl9": 2.09}, "bader_charge_e": 1.02, "bader_charges_e": {"Ir1": 0.47, "C2": 0.86, "O3": -1.08, "C4": 0.99, "O5": -1.08, "C6": 0.99, "O7": -1.08, "Al8": 2.19, "Cl9": -0.79}, "work_function_eV": {"clean": 5.75, "with_it": 5.86}, "d_band_centre_of_the_bonded_atoms_when_clean_eV": -2.13, "largest_move_of_a_slab_atom_Å": 0.22, "wavenumbers_cm-1": "421i 35 38 48 57 59 68 68 80 82 130 189 202 219 221 336 373 385 400 415 425 464 474 483 512 534 553 581 611 621 1502 1816 1984 1988 2005 2052", "structure_Å": "Ir1 0.00 0.00 2.25; C2 1.90 -1.00 2.19; O3 2.54 -1.35 3.12; C4 0.45 1.12 3.71; O5 0.69 1.82 4.60; C6 -0.88 -1.29 3.30; O7 -1.44 -2.08 3.93; Al8 -3.52 2.14 1.97; Cl9 -3.44 2.11 4.07; H10 -0.47 1.74 1.38; H11 -5.34 1.22 1.72; H12 -3.62 4.18 1.72; Ir(s) -0.89 -1.03 0.00; Ir(s) 1.90 -0.98 0.22; Ir(s) 0.55 1.45 0.05; Ir(s) -2.17 1.36 0.08; Ir(s) -3.58 3.83 0.13; Ir(s) -5.00 1.36 0.13"}}, "doubts": ["Some of these results are doubtful; see the notes after them."], "notes_on_the_results": {"doubts": ["AlH3Cl* is 1.03 eV higher in rev-vdW-DF2 in the lowest pose found with no bond past the usual limit.", "AlH2Cl* is 1.02 eV higher in rev-vdW-DF2 in the lowest pose found with no bond past the usual limit."]}, "run_times": ["a search for a fragment's poses with the learned potential PET-MAD (103 atoms): 1,119 s on 16 vCPUs (AMD EPYC).", "a search for a step's saddles with the learned potential PET-MAD (108 atoms): 2,528 s on 16 vCPUs (AMD EPYC).", "rev-vdW-DF2 search for a saddle and its ends in our DFT code, with the learned potential PET-MAD choosing the steps, 4 runs (108 atoms): 410 to 3,230 s each on 16 vCPUs (AMD EPYC, Intel Xeon).", "rev-vdW-DF2 relaxation of a slab in our DFT code (96 atoms): 58 s on 16 vCPUs (AMD EPYC).", "rev-vdW-DF2 single point on a slab in our DFT code, with a search for lower electronic states, 3 runs (96 to 108 atoms): 37 to 515 s each on 16 vCPUs (AMD EPYC).", "r²SCAN+rVV10 single point on a slab in our DFT code, with a search for lower electronic states, 2 runs (96 to 108 atoms): 276 to 836 s each on 16 vCPUs (AMD EPYC, Intel Xeon).", "optB88-vdW single point on a slab in our DFT code, with a search for lower electronic states, 2 runs (96 to 108 atoms): 70 to 144 s each on 16 vCPUs (AMD EPYC, Intel Xeon).", "RPBE single point on a slab in our DFT code, with a search for lower electronic states, 2 runs (96 to 108 atoms): 52 to 85 s each on 16 vCPUs (AMD EPYC).", "searches for saddles and their ends with a learned potential, and not DFT (108 atoms): 38 s on one shared H100.", "rev-vdW-DF2 force constants of an adsorbate by finite differences in our DFT code, 2 runs (108 atoms): 1,287 to 1,706 s each on 16 vCPUs (AMD EPYC, Intel Xeon)."]}